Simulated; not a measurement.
{"series": "the passivants of one O vacancy (at O99, a vacancy of O) in a stack of amorphous SiO₂ on amorphous InGaZnO₄, by the passivant", "what_changes": "the passivant", "about": "These values are gathered from the members' own records, and the series may have further members that aren't given here. A pair of members is compared in the methods that have both. The methods disagree on it if two put it in opposite orders, each by more than any stated margin, and it's otherwise too close to tell if one is within that margin. Signs are counted likewise. A percentage is null where the mean size is within the margin. Agreement between methods doesn't show that they're right.", "quantities": [{"quantity": "the binding energy against the free atoms or radicals, in eV, with the Fermi level at mid-gap in amorphous InGaZnO₄", "methods_and_checks": ["Plane-wave PAW DFT, with waves that fade out about a cutoff of 510 eV and end at 561, the one k-point (¼, ¼, ¼) and 0.01 eV of Gaussian smearing. The meta-GGA r²SCAN and the screened hybrid HSE06 each relaxed all the atoms, at a fixed lattice. The learned potential PET-MAD proposed the forms. Each defect is in its lowest held charge, and a group such as OH is whole unless a note says otherwise. A layer's band edges are calculated apart, in the same functional on a k-mesh, and lined up by the potential at its inner atoms. They are the bulk material's, and lack a thin layer's confinement, though a monolayer's are those of the lone sheet. A crystal's have r²SCAN's shift from spin–orbit coupling, which nothing else has, and a glass's lie in the tails of its bands. Against 10 measured activation energies of H₂'s reaction with dangling bonds and of the H's loss, with zero-point terms, HSE06 was 0.35 eV off on average (16% of their size). That missed our marks, but beat predicting no change between like cases. The others' mean misses were: HISS 0.36 eV (17%), r²SCAN 0.39 eV (18%). At the Si and Ge of a channel, its barriers counted from H₂ in the gas were on average 0.33 eV too low (21%), and its energies to free an H atom 0.48 eV too high (18%). Some of the measured barriers count from H₂ dissolved in the oxide, which could move that first error by 0.1 eV (6%) either way. Those are all in Si, SiGe, SiC or SiO₂, and no other material's, passivant's or step's energy was checked. r²SCAN's anharmonic X–H stretches were on average 2.6% from 12 measured ones, some of them on free surfaces. That failed our check, as it did no better between like cases than predicting no change. Against 10 measured levels of dangling bonds at Si and SiC under SiO₂, HSE06 was 0.58 eV off on average (28% of the gap). That failed our check, as it did no better between like cases than predicting no change. On Si its +1/0 levels were on average 0.31 eV too low (28%), and its 0/−1 levels 0.13 eV too high (12%). On SiC those of a C adatom over a second-layer C, which may not be the measured centre, were 2.01 eV too high (62%). Against 46 measured levels of main-group defects in bulk crystals, placed in the middle of such stacks' channels, HSE06 gave a value for 43, and was 0.13 eV off on average (7% of the gap). That missed our marks, but beat predicting no change between like cases. Against 24 measured levels of transition metals placed likewise, HSE06 was 0.18 eV off on average (13% of the gap). That passed our check. Against 9 measured levels in insulators, which are less surely assigned, HSE06 gave a value for 7, and was 0.54 eV off on average (8% of the insulator's calculated gap), mostly too low. That missed our marks, but beat predicting no change between like cases. Against 36 measured valence offsets at insulators, HSE06 was 0.73 eV off on average (36% of their size), mostly too low. That missed our marks, but beat predicting no change between like cases. HSE06's isotropic hyperfine couplings were a median of 22% from 9 measured ones. That missed our marks, but beat predicting no change between like cases. For amorphous SiO₂ on amorphous InGaZnO₄, the HSE06 barrier for holes from amorphous InGaZnO₄ into amorphous SiO₂, as a mean over its interfaces, is 0.81 eV (51%) under one laboratory's measurement."], "members": [{"member": "2 H", "note": "At mid-gap HSE06 has the charge +2 when bare, and +4 with the passivant. Bare: In HSE06's charge +2 the atoms that have moved or rebonded reach nearly or right across the cell, so that form may need its own periodic images. In HSE06's charge +4 the passivant has left the vacancy's neighbours, and bonds only to O71 and O222. That charge's energies and levels are those of the open vacancy with the passivant beside it. Bare: In HSE06 these atoms have left their sites in the clean stack, by up to 2.3 Å: in charge +2 and 0, In21, O90 and Si154. The energies and levels of such a charge include that rearrangement. Bare: In HSE06's charge +2 and 0 the stack has rebonded well beyond the defect, and an atom over 5 Å away has moved by over 1 Å. Its energy and levels include that rearrangement. With the passivant: In HSE06 these atoms have left their sites in the clean stack, by up to 2.1 Å: in charge +4, In21 and Si154. The energies and levels of such a charge include that rearrangement. With the passivant: In HSE06's charge +4 the stack has rebonded well beyond the defect, and an atom over 5 Å away has moved by over 1 Å. Its energy and levels include that rearrangement. With the passivant: In HSE06 the far atoms' potential fits the model of charge +4 poorly, so its correction is less sure.", "HSE06": 6.39, "HISS": 6.64, "r²SCAN": 5.72}, {"member": "H", "note": "At mid-gap HSE06 has the charge +2 when bare, and +3 with the passivant. In HSE06's charge +3 the passivant has left the vacancy's neighbours, and bonds only to O71. That charge's energies and levels are those of the open vacancy with the passivant beside it. This site's other passivants may count from the higher form, so their energies needn't compare with these. Bare: In HSE06 these atoms have left their sites in the clean stack, by up to 2.2 Å: in charge +2, In21, O90 and Si154; in charge 0, O90 and O138. The energies and levels of such a charge include that rearrangement. Bare: In HSE06's charge +2 the stack has rebonded well beyond the defect, and an atom over 5 Å away has moved by over 1 Å. Its energy and levels include that rearrangement. Bare: In HSE06 the far atoms' potential fits the model of charge +2 poorly, so its correction is less sure. With the passivant: In HSE06 these atoms have left their sites in the clean stack, by up to 2.3 Å: in charge +3, In21, O90 and Si154. The energies and levels of such a charge include that rearrangement. With the passivant: In HSE06's charge +3 the stack has rebonded well beyond the defect, and an atom over 5 Å away has moved by over 1 Å. Its energy and levels include that rearrangement. With the passivant: In HSE06 the far atoms' potential fits the model of charge +3 poorly, so its correction is less sure.", "HSE06": 4.34, "HISS": 4.47, "r²SCAN": 4.02}], "agreement": {"margin": 0.05, "all methods": {"on_each_member's_sign": {"agree": 2, "disagree": 0}, "on_each_pair's_order": {"agree": 1, "disagree": 0}}, "HISS against HSE06": {"on_each_member's_sign": {"agree": 2, "disagree": 0}, "on_each_pair's_order": {"agree": 1, "disagree": 0}, "mean_difference": 0.19, "mean_absolute_difference_as_percent_of_the_mean_size": 3.5, "mean_absolute_difference_in_changes_between_members_as_percent_of_their_mean_size": 5.9}, "r²SCAN against HSE06": {"on_each_member's_sign": {"agree": 2, "disagree": 0}, "on_each_pair's_order": {"agree": 1, "disagree": 0}, "mean_difference": -0.495, "mean_absolute_difference_as_percent_of_the_mean_size": 9.2, "mean_absolute_difference_in_changes_between_members_as_percent_of_their_mean_size": 17.1}}}, {"quantity": "the energy that passivation takes up, in eV, with atoms exchanged with their elements and the Fermi level at mid-gap in amorphous InGaZnO₄", "methods_and_checks": ["Plane-wave PAW DFT, with waves that fade out about a cutoff of 510 eV and end at 561, the one k-point (¼, ¼, ¼) and 0.01 eV of Gaussian smearing. The meta-GGA r²SCAN and the screened hybrid HSE06 each relaxed all the atoms, at a fixed lattice. The learned potential PET-MAD proposed the forms. Each defect is in its lowest held charge, and a group such as OH is whole unless a note says otherwise. A layer's band edges are calculated apart, in the same functional on a k-mesh, and lined up by the potential at its inner atoms. They are the bulk material's, and lack a thin layer's confinement, though a monolayer's are those of the lone sheet. A crystal's have r²SCAN's shift from spin–orbit coupling, which nothing else has, and a glass's lie in the tails of its bands. Against 10 measured activation energies of H₂'s reaction with dangling bonds and of the H's loss, with zero-point terms, HSE06 was 0.35 eV off on average (16% of their size). That missed our marks, but beat predicting no change between like cases. The others' mean misses were: HISS 0.36 eV (17%), r²SCAN 0.39 eV (18%). At the Si and Ge of a channel, its barriers counted from H₂ in the gas were on average 0.33 eV too low (21%), and its energies to free an H atom 0.48 eV too high (18%). Some of the measured barriers count from H₂ dissolved in the oxide, which could move that first error by 0.1 eV (6%) either way. Those are all in Si, SiGe, SiC or SiO₂, and no other material's, passivant's or step's energy was checked. r²SCAN's anharmonic X–H stretches were on average 2.6% from 12 measured ones, some of them on free surfaces. That failed our check, as it did no better between like cases than predicting no change. Against 10 measured levels of dangling bonds at Si and SiC under SiO₂, HSE06 was 0.58 eV off on average (28% of the gap). That failed our check, as it did no better between like cases than predicting no change. On Si its +1/0 levels were on average 0.31 eV too low (28%), and its 0/−1 levels 0.13 eV too high (12%). On SiC those of a C adatom over a second-layer C, which may not be the measured centre, were 2.01 eV too high (62%). Against 46 measured levels of main-group defects in bulk crystals, placed in the middle of such stacks' channels, HSE06 gave a value for 43, and was 0.13 eV off on average (7% of the gap). That missed our marks, but beat predicting no change between like cases. Against 24 measured levels of transition metals placed likewise, HSE06 was 0.18 eV off on average (13% of the gap). That passed our check. Against 9 measured levels in insulators, which are less surely assigned, HSE06 gave a value for 7, and was 0.54 eV off on average (8% of the insulator's calculated gap), mostly too low. That missed our marks, but beat predicting no change between like cases. Against 36 measured valence offsets at insulators, HSE06 was 0.73 eV off on average (36% of their size), mostly too low. That missed our marks, but beat predicting no change between like cases. HSE06's isotropic hyperfine couplings were a median of 22% from 9 measured ones. That missed our marks, but beat predicting no change between like cases. For amorphous SiO₂ on amorphous InGaZnO₄, the HSE06 barrier for holes from amorphous InGaZnO₄ into amorphous SiO₂, as a mean over its interfaces, is 0.81 eV (51%) under one laboratory's measurement."], "members": [{"member": "2 H", "note": "At mid-gap HSE06 has the charge +2 when bare, and +4 with the passivant. Bare: In HSE06's charge +2 the atoms that have moved or rebonded reach nearly or right across the cell, so that form may need its own periodic images. In HSE06's charge +4 the passivant has left the vacancy's neighbours, and bonds only to O71 and O222. That charge's energies and levels are those of the open vacancy with the passivant beside it. Bare: In HSE06 these atoms have left their sites in the clean stack, by up to 2.3 Å: in charge +2 and 0, In21, O90 and Si154. The energies and levels of such a charge include that rearrangement. Bare: In HSE06's charge +2 and 0 the stack has rebonded well beyond the defect, and an atom over 5 Å away has moved by over 1 Å. Its energy and levels include that rearrangement. With the passivant: In HSE06 these atoms have left their sites in the clean stack, by up to 2.1 Å: in charge +4, In21 and Si154. The energies and levels of such a charge include that rearrangement. With the passivant: In HSE06's charge +4 the stack has rebonded well beyond the defect, and an atom over 5 Å away has moved by over 1 Å. Its energy and levels include that rearrangement. With the passivant: In HSE06 the far atoms' potential fits the model of charge +4 poorly, so its correction is less sure."}, {"member": "H", "note": "At mid-gap HSE06 has the charge +2 when bare, and +3 with the passivant. In HSE06's charge +3 the passivant has left the vacancy's neighbours, and bonds only to O71. That charge's energies and levels are those of the open vacancy with the passivant beside it. This site's other passivants may count from the higher form, so their energies needn't compare with these. Bare: In HSE06 these atoms have left their sites in the clean stack, by up to 2.2 Å: in charge +2, In21, O90 and Si154; in charge 0, O90 and O138. The energies and levels of such a charge include that rearrangement. Bare: In HSE06's charge +2 the stack has rebonded well beyond the defect, and an atom over 5 Å away has moved by over 1 Å. Its energy and levels include that rearrangement. Bare: In HSE06 the far atoms' potential fits the model of charge +2 poorly, so its correction is less sure. With the passivant: In HSE06 these atoms have left their sites in the clean stack, by up to 2.3 Å: in charge +3, In21, O90 and Si154. The energies and levels of such a charge include that rearrangement. With the passivant: In HSE06's charge +3 the stack has rebonded well beyond the defect, and an atom over 5 Å away has moved by over 1 Å. Its energy and levels include that rearrangement. With the passivant: In HSE06 the far atoms' potential fits the model of charge +3 poorly, so its correction is less sure."}]}]}